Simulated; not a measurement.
{"formula": "Ba2ThS4", "space_group": "Pbam", "property": "band gap", "method": {"name": "HSE06, without phonons or spin–orbit coupling, but for the values that name the coupling", "program": "dft", "known_error": "In our tests on 150 semiconductors to which it gave 1 to 4 eV, HSE06 missed the measured gap by 0.3 eV on average, and was up to about 1 eV too narrow in ionic ones."}, "notes": ["The change that spin–orbit coupling makes to the gap is from HSE06 made self-consistent with it.", "In our tests on 16 gaps under 4 eV, HSE06 with the coupling was 0.2 eV narrower than measured on average, and it can be 1 eV narrower in an ionic crystal."], "structure": {"cell": {"a": 7.735, "b": 12.55, "c": 4.379}, "sites": [["Ba", "4g", 0.0788, 0.3186, 0], ["Th", "2b", 0, 0, 0.5], ["S", "4g", 0.2219, 0.0494, 0], ["S", "4h", 0.1364, 0.7992, 0.5]], "relaxed_in": "r²SCAN+rVV10", "starting_structure": "a calculated one from the Alexandria database"}, "values": {"band_gap_eV": 3.38, "gap_type": "direct", "valence_top_at": "Γ", "conduction_bottom_at": "Γ", "least_direct_gap_eV": 3.38, "band_gap_with_spin_orbit_eV": 3.31, "gap_type_with_spin_orbit": "indirect", "least_direct_gap_with_spin_orbit_eV": 3.34}, "ground_state": {"method": "r²SCAN+rVV10", "program": "dft", "energy_above_hull_meV_per_atom": 14, "band_gap_eV": 2.79, "band_gap_with_spin_orbit_eV": 2.71, "magnetic_order": "none"}, "run_times": {"this_property": ["HSE06 single point with band energies, 2 runs (14 atoms): 24 s (18 k-points, bands at 1 k-point) and 31 s (30 k-points, bands at 8 k-points) on 16 vCPUs (Intel Xeon).", "HSE06+SOC single point with band energies (14 atoms, 18 k-points, bands at 1 k-point): 47 s on 32 vCPUs (Intel Xeon).", "Together these used 40 vCPU-minutes."]}}